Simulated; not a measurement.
{"formula": "CdPuCl6", "space_group": "C2/m", "property": "magnetic ground state among collinear orders", "method": {"name": "r²SCAN+rVV10", "program": "dft", "known_error": "On compounds of Ce, Yb and the actinides in our tests, it told rightly whether a magnet has a net moment or is an antiferromagnet in 29 of 41, and gave moments to 30 of 43 that have no magnetic order."}, "notes": ["The moments are spins alone, and a site's is that within a sphere whose radius is about 0.4 of its atom's shortest bond.", "The values with spin–orbit coupling rest on a further run, with no atom moved and the spins started along c. All the others leave it out. A small change in an actinide's spin doesn't show that the coupling matters little.", "A partly filled 5f shell has several states in r²SCAN, and a calculation can end in one that is up to 0.1 eV per atom above the lowest, with another gap and another ranking of the magnetic orders.", "The moments on plutonium are the spins alone, without the orbital moment, which opposes the spin and is usually as large or larger. The real moments on plutonium, and their order, may be quite different, or they may vanish.", "r²SCAN puts the filled 5f levels of plutonium too high and the empty ones too low, so the real gap may be much wider than r²SCAN's, as it was by 1.5 to 2 eV in our tests of three dioxides."], "caution": "Some of these results are doubtful; see the notes after them.", "structure": {"cell": {"a": 6.504, "b": 10.872, "c": 6.504, "beta": 107.42}, "sites": [["Cd", "2a", 0, 0, 0], ["Pu", "2d", 0, 0.5, 0.5], ["Cl", "4i", 0.2521, 0, 0.7441], ["Cl", "8j", 0.2499, 0.3373, 0.7527]], "relaxed_in": "r²SCAN+rVV10", "starting_structure": "a calculated one from the Alexandria database"}, "values": {"magnetic_order": "ferromagnetic", "kind_of_order_is_decided_in_this_method": false, "net_moment_μB_per_formula_unit": 4.0, "magnetisation_T": 0.21, "site_moments_μB": {"Pu": 3.86}, "with_spin_orbit": {"sizes_of_spin_moments_μB": {"Pu": 3.67}, "net_spin_moment_μB_per_formula_unit": 3.85}, "without_it_on_the_same_k_points": {"sizes_of_spin_moments_μB": {"Pu": 3.86}, "net_spin_moment_μB_per_formula_unit": 4.0}, "list_of_orders": [{"order": "parallel spins", "energy_meV_per_magnetic_atom": 0}, {"order": "spins opposed in all of the Pu–Pu pairs at 6.33 Å and none at 6.50 Å", "energy_meV_per_magnetic_atom": 0.3}, {"order": "spins opposed in half of the Pu–Pu pairs at 6.33 Å and half at 6.50 Å", "energy_meV_per_magnetic_atom": 0.4}, {"order": "spins opposed in all of the Pu–Pu pairs at 6.33 Å and half at 6.50 Å", "energy_meV_per_magnetic_atom": 0.6}]}, "ground_state": {"method": "r²SCAN+rVV10", "program": "dft", "energy_above_hull_meV_per_atom": 47}, "notes_on_the_results": {"notes": ["By their coarse meshes of k-points, the list's energies can be several meV off.", "The lowest orders that were compared lie within 1 meV per magnetic atom of each other, so in this method the crystal would order only below about 10 K, if at all, unless other pairs of spins couple more strongly.", "The magnetic order is undecided, since the lowest states are too close to rank with confidence. One of them has opposed spins and no net moment, and the values are for another.", "This is the lowest state found from ten collinear starts. The list's distances and energies, per Pu, are from rougher runs with fewer k-points, on the structure relaxed from parallel spins. With the full k-points, and relaxed only where that promised a gain, the best other state lies 0.4 meV per Pu higher. In the rougher runs, an opposed order at +1.0 meV per Pu has a gap in r²SCAN+rVV10 that is 0.14 eV wider than parallel spins'. The list leaves out further states, from +0.6 up."]}}